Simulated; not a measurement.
{"formula": "Pr2(HPO3)3·H2O", "space_group": "P2_1/c", "property": "point defect", "of": {"defect": "Hf on Pr's site", "site": ["Pr", "4e", 0.0903, 0.2129, 0.4619]}, "method": {"name": "r²SCAN supercell at one k-point, searched from several starting structures in PBEsol, relaxed in VASP, given its energies by single points in our DFT code, corrected for its size, and set against HSE06's band edges", "program": "VASP 6.6.1 for the supercells' structures, with our DFT code for their energies, our DFT code for the band edges and the permittivity, and pydefect 0.10.1 for the correction", "known_error": "Twenty donors' levels were 0.15 eV from measured ones on average, but the seven deeper than 0.1 eV were 0.4 off and the worst 1.4; formation energies were 0.5 eV off for Schottky and Frenkel pairs, nearly all in halides, and a like calculation of neutral oxygen vacancies was 0.8 eV off. All those tests but the oxygen vacancies' had VASP's energies for the supercells, and not our DFT code's. The cells weren't relaxed again in our DFT code, which would usually change the energies only slightly."}, "notes": ["Aligned by the mean electrostatic potential, HSE06's valence-band top lies 0.79 eV below r²SCAN's, and its conduction-band bottom 0.37 eV above r²SCAN's, whose gap is 6.26 eV with the supercell's settings. The 4f electrons of Pr are held in the core, so any band edge, level or trapping that they would bring is left out. Unless it is said below, a deep level stays put while those edges move, so its depth changes by that edge's shift.", "Where Hf has a partly filled d or f shell, its levels are less sure, since r²SCAN misplaces such a shell.", "The remaining notes are on the crystal's structure and ground state.", "Pr is calculated as trivalent, with its 4f electrons held in the core, so their moment and levels are left out. Its PAW file is pslibrary's, regenerated with an added f projector that was set by agreement with VASP.", "The gap in r²SCAN is usually too narrow, but the 4f levels that are left out, above all Pr's and Tb's, can really lie inside a wide gap, and make the real one narrower still."], "caution": "Some of these results are doubtful; see the notes after them.", "structure": {"cell": {"a": 9.634, "b": 8.048, "c": 13.611, "beta": 113.51}, "sites": [["Pr", "4e", 0.0903, 0.2129, 0.4619], ["Pr", "4e", 0.317, 0.0791, 0.2676], ["H", "4e", 0.1439, 0.7453, 0.3339], ["H", "4e", 0.2784, 0.0713, 0.8298], ["H", "4e", 0.3053, 0.7294, 0.5213], ["H", "4e", 0.3603, 0.0307, 0.7515], ["H", "4e", 0.5026, 0.6077, 0.4794], ["P", "4e", 0.0446, 0.6159, 0.3289], ["P", "4e", 0.2678, 0.6953, 0.1001], ["P", "4e", 0.4447, 0.2489, 0.0542], ["O", "4e", 0.0571, 0.1682, 0.1142], ["O", "4e", 0.0609, 0.0885, 0.2895], ["O", "4e", 0.1398, 0.0362, 0.8797], ["O", "4e", 0.1444, 0.5641, 0.0446], ["O", "4e", 0.1924, 0.6718, 0.6435], ["O", "4e", 0.3362, 0.1894, 0.1052], ["O", "4e", 0.3447, 0.1165, 0.7973], ["O", "4e", 0.3431, 0.1557, 0.4529], ["O", "4e", 0.4115, 0.6185, 0.181], ["O", "4e", 0.4179, 0.6597, 0.8707]], "relaxed_in": "r²SCAN", "starting_structure": "a measured one from the Crystallography Open Database"}, "values": {"host_band_gap_eV": 7.43, "stable_charges": [1, -1, -3], "transition_levels": [{"charges": "+1/-1", "above_valence_band_eV": 5.15, "below_conduction_band_eV": 2.28}, {"charges": "-1/-3", "above_valence_band_eV": 6.2, "below_conduction_band_eV": 1.22}], "formation_energy_with_fermi_level_at_valence_band_top_eV": {"+1": -2.48, "0": 3.29, "-1": 7.81, "-2": 14.53, "-3": 20.22}, "formation_energy_with_fermi_level_in_mid_gap_eV": 1.24, "growth_for_these_energies": {"chemical_potentials_from_elements_at_0_K_eV": {"Hf": -6.24, "Pr": -6.57}, "in_equilibrium_with": ["the phases into which the crystal would decompose, in its place", "solid PH₃ from our own calculations", "solid (H₃PO₄)₂·H₂O from the Materials Project", "solid PrPO₄ from the Materials Project", "solid Hf(HPO₃)₂ from OQMD"]}}, "ground_state": {"method": "r²SCAN", "program": "our DFT code", "energy_above_hull_meV_per_atom": 29, "magnetic_order_without_4f_moments": "none"}, "notes_on_the_results": {"notes": ["Charges from +1 to −3 were calculated, in a supercell of 160 atoms whose images lie 12.6 Å apart. There, at one mean-value k-point, away from Γ, VASP relaxed 19 defect structures with PBEsol, and then, with r²SCAN, the best at each charge that the defect held. A relaxation stops, often at its first step in the second functional, once it is predicted to gain under 4 meV more in the first or 8 meV in the second, and that gain is counted. One that runs out of steps may have up to 50 meV left. The size correction (after Kumagai and Oba) uses a static permittivity of 6.5 to 7.5 by axis. Of two sites it is on the one that is lowest at a charge of +1, by 0.05 eV in PBEsol. Its other charges were started only there, and on another site its levels may differ.", "The formation energies and levels are from single points in our DFT code with r²SCAN, at the same k-point, on the structures that VASP relaxed: the perfect cell's and the defect's at charges of +1, 0, −1, −2 and −3. The elements' energies are our DFT code's too, as the chemical potentials are. The structures, the spins and the orbitals that decide which states count are VASP's. So are r²SCAN's own gap and band edges above. Our DFT code holds the 4f electrons of Pr in the core too, with an f projector that was set by agreement with VASP.", "The level (+1/−1) takes more than one electron at once (negative U), and there the charge 0 lies 0.62 eV higher. The level (−1/−3) takes more than one electron at once (negative U), and there the charge −2 lies 0.51 eV higher.", "At a charge of +1, it has 8 O at 2.11 to 2.69 Å, where Pr had 8 O at 2.42 to 2.69 Å. At a charge of −1, it has 7 O at 1.84 to 2.33 Å, where Pr had 8 O at 2.42 to 2.69 Å, and lies 0.3 Å off the site, and one H atom has moved 2.2 Å away from the defect's site. At a charge of −3, it has 6 O at 1.86 to 2.42 Å, where Pr had 8 O at 2.42 to 2.69 Å, and lies 0.4 Å off the site, and 2 O atoms have moved 1.9 to 2.0 Å off their sites.", "By these energies the crystal can't form from H₂ and O₂ at 1000 K and 1 bar (−0.71 eV for H and −1.10 eV for O), so, of the growths that its competing phases allow, the one that needs the least of those gases is taken, whether or not it is the best. These energies put the crystal 29 meV per atom above its competing phases of other formulas, which is within the functional's error, so it is taken as level with them, which narrows the chemical potentials' range or fixes them.", "With the Fermi level less than 2.48 eV above the valence-band top, or less than 0.69 eV below the conduction-band bottom, its energy is below zero, so it would form until it had pushed the Fermi level back.", "The size correction reaches 1.7 eV, so the energy at a charge of −3 is less sure. Places off the site weren't searched at a charge of +1, and so small an ion may lie lower at one. Only the nearest neighbours are listed, so longer bonds may be left out. HSE06 often makes so wide a gap too narrow, by a few tenths of an eV or, in the widest, by over 2 eV, so levels may lie further from one edge or both than is given, and one just inside the true gap may be missed. The edges' error also passes into the formation energies of charged states, and of those with a shallow or localised carrier."]}, "run_times": {"this_property": ["Our DFT code, r²SCAN single point, 7 runs: from 16 s (80 atoms, 12 k-points) to 5.0 min (160 atoms, 1 k-point, spin-polarised, charged cell) on 16 vCPUs (Intel Xeon), summing to 15 min.", "Our DFT code, HSE06 single point with band energies (80 atoms, 9 k-points, bands at 2 k-points): 4.7 min on 32 vCPUs (Intel Xeon).", "Our DFT code, r²SCAN single point with band energies (80 atoms, 24 k-points, bands at 4 k-points): 43 s on 16 vCPUs (Intel Xeon).", "Our DFT code, r²SCAN DFPT Γ-point phonons, permittivity and Born charges with their ground state (80 atoms, 12 k-points): 75 min on 16 vCPUs (AMD EPYC).", "pydefect, finite-size charge corrections, 27 runs: 2 to 4 s each on 4 vCPUs (AMD EPYC), summing to 73 s.", "Its runs, timed or not, include those on the perfect crystal, and any on an element, but not those behind its hull of competing phases."]}}